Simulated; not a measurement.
{"material": "rutile TiO₂ with 1 Zn for Ti and 1 O vacancy in 16 formula units, in the lowest arrangement found, stress-free", "wanted": "its permittivity, soft modes and gap, as a capacitor's dielectric", "series": ["rutile TiO₂ with 1 M for Ti and 1 O vacancy in 16 formula units, in the lowest arrangement found, stress-free: M changes", "rutile TiO₂ with n times 1 Zn for Ti and 1 O vacancy, in the lowest arrangement found, stress-free: the share changes", "rutile TiO₂ with 1 Zn for Ti in 16 formula units, made neutral, in the lowest arrangement found, stress-free: what makes it neutral changes"], "method": "Plane-wave PAW DFT in VASP 6.6.1 (a patched build, r10), at 0 K and without spin, in a neutral periodic cell, Ti₁₅ZnO₃₁. It has a cutoff of 600 eV, mostly the GW potentials, a correction for Pulay stress, and 8 k-points, moved a quarter of a step off Γ. The learned potential PET-MAD relaxed all 8 distinct arrangements of the added and missing atoms. It then searched for distortions from 178 shaken starts, and PBEsol relaxed its lowest minimum. The arrangements had two searches, of which the second and longer favoured symmetric ones, and replaced the first only if PBEsol put it 3 meV per formula unit lower. Each functional relaxed the atoms and the lattice itself, and went on downhill wherever a vibration at Γ was unstable, alone or with a strain, whose stiffness was taken from the learned potential. So only distortions with this cell's period were tried. Force constants are by central differences: along all 138 directions in PBEsol, and along the soft and polar ones (20 in r²SCAN+rVV10 and 22 in the LDA) in the others, with PBEsol's between the rest. Optical permittivities and Born charges are by perturbation theory, which VASP doesn't have for meta-GGAs. So each permittivity that is labelled r²SCAN+rVV10 has that functional's structure and forces, but PBEsol's optical part and Born charges on that structure. For fields of 1 MV/cm, the atoms are relaxed at fixed strain under the field's forces on their zero-field Born charges, with the symmetry that the field leaves. Gaps are on a finer mesh through Γ. A hybrid's is for the r²SCAN+rVV10 structure, as PBEsol's gap there plus the hybrid's change from it on a coarse mesh. The dielectric-dependent hybrid is PBE0 with its share of exact exchange set to 1 over PBEsol's mean optical permittivity there. In r²SCAN+rVV10 the force on an atom of Zn has a numerical ripple as it crosses the real-space grid. That was measured by sliding the whole crystal rigidly, at one k-point, and taken off the force constants, though some of it remains in the structure and in the values in a field. ", "definitions": "Permittivities are relative and at fixed strain, for one domain with classical ions at 0 K, and have no part from moving walls, hopping defects or carriers. a, b and c are the conventional axes of the ideal rutile structure, as this cell deforms them. Where it shears them, values along a, b and c are along the three perpendicular directions that lie nearest to them. A mean is a third of the trace. A numerical range is for every force constant being 0.1 eV/Å² stiffer or softer, and a permittivity is given as over a value where a direction that carries a dipole is too flat to resolve. The permittivity between two fields is the change in electric displacement over the change in field, each applied to the relaxed cell. An axis's soft mode is the lowest transverse vibration that gives at least a tenth of the ions' permittivity along it, or else the one that gives most. Where several give about a tenth, a slight change in the forces can change which that is. A negative frequency is an imaginary one. A polar distortion is one that allows a polarisation which the ions on their ideal sites wouldn't, and may be only a dopant's off-centring. Shifts are from the nearest ideal sites, less the anions' mean shift. Their polarisation has no part from the electrons, and includes that of the atoms that move around a dopant or vacancy, which isn't ferroelectricity. Space groups hold within 0.012 Å, and coordinations are Hoppe's effective ones. A cell's framework is the bonds of the cations on Ti's sites, up to 1.3 times each one's mean length. The cell counts as its phase while it keeps most of the ideal framework's bonds, gains few others, and keeps roughly its shape, so it may be tilted, distorted, or rebuilt around a dopant.", "known_errors": ["Against measurements, where the first method is judged by marks that were set beforehand. In these checks alone, a cell with any polar distortion counts as having a 1/ε of 0, since none of the measured crystals is ferroelectric.", "1/ε of rutile, anatase, SnO₂ and GeO₂ at room temperature, in r²SCAN+rVV10, PBEsol and the LDA: 7 values are off by a mean 27%, 31% and 21%, or with signs −23%, −31% and −19% (mark 20%). That misses.", "1/ε of rutile, titanates and BaZrO₃ under 50 K, in r²SCAN+rVV10, PBEsol and the LDA: 6 values are off by a mean 32%, 49% and 31%, or with signs −27%, −49% and −2.7% (mark 20%). That misses.", "1/ε between undoped oxides or their axes, in r²SCAN+rVV10, PBEsol and the LDA: 20 changes are off by 23%, 24% and 26% of their mean size (mark 50%); the sign is right in 20, 20 and 20 of 20 (mark 80%). That passes. Scored again afterwards, with each polar cell's own permittivity: 20 changes are off by 24%, 26% and 26% of their mean size; the sign is right in 20, 19 and 20 of 20.", "1/ε with doping or alloying, in rutile, perovskites and MgO, where Al in rutile has only a sign, in r²SCAN+rVV10, PBEsol and the LDA: 7 changes are off by 132%, 122% and 136% of their mean size (mark 50%); the sign is right in 8, 5 and 7 of 10 (mark 80%). That misses. Scored again afterwards, with each polar cell's own permittivity: 7 changes are off by 62%, 72% and 63% of their mean size; the sign is right in 8, 6 and 7 of 10.", "SrTiO₃'s permittivity between ±1 MV/cm at room temperature, from a fit that is probably extrapolated, and which of two directions in rutile a field lowers more, in r²SCAN+rVV10, PBEsol and the LDA: 1 value is off by 39%, 54% and 17%, or with signs 39%, 54% and 17% (mark 30%); the sign is right in 1, 1 and 1 of 1 (mark 100%). That misses.", "Undoped oxides' soft modes at room temperature, in r²SCAN+rVV10, PBEsol and the LDA: 11 values are off by a mean 17%, 27% and 15%, or with signs −14%, −27% and −9% (mark 15%). That misses.", "Undoped oxides' lattice constants at room temperature, in r²SCAN+rVV10, PBEsol and the LDA: 12 values are off by a mean 0.2%, 0.3% and 1.2%, or with signs −0.2%, −0.3% and −1.2% (mark 0.5%). That passes.", "Undoped oxides' optical permittivity, which for the first method is PBEsol's on its structure, in r²SCAN+rVV10, PBEsol and the LDA: 7 values are off by a mean 15%, 16% and 15%, or with signs 15%, 16% and 15% (mark 10%). That misses.", "Undoped oxides' gaps, mostly optical ones, in HSE06, the dielectric-dependent hybrid, r²SCAN+rVV10, PBEsol and the LDA: 18 values are off by a mean 8%, 6%, 29%, 42% and 40%, or with signs −2.6%, 3.0%, −29%, −42% and −40% (mark 10%); 11 changes are off by 38%, 20%, 38%, 48% and 43% of their mean size (mark 50%); the sign is right in 10, 11, 10, 9 and 10 of 11 (mark 80%). That passes.", "Undoped rutile TiO₂ is much too soft here. Its permittivity in r²SCAN+rVV10 is about 270 along a and 440 along c, against a measured 90 and 167 at room temperature, and 115 and 251 at 4 K (Samara and Peercy). So it probably turns polar too readily with strain or dopants. In PBEsol even the stress-free crystal distorts, by its vibration at (½, ½, ¼), which the real one doesn't.", "A ferroelectric cell's permittivity is that of one frozen domain. So a dopant or strain that makes it more polar can lower it here, and yet raise it at room temperature, by bringing the Curie point nearer. No such permittivity has a check against measurements.", "A finer k-mesh moved a soft mode's force constant by up to 0.1 eV/Å² in rutile, anatase and SrTiO₃, which is about 3% of a permittivity of 100, and 30% of one of 1,000. Equivalent axes can differ by as much. Four cases were repeated whole on finer meshes, which moved their gaps by under 1%.", "In the first 63 repeats in Quantum ESPRESSO, with other potentials, PBEsol's 1/ε differed by a median 3%. Soft crystals differed more: KTaO₃'s permittivity was about 330 here and 2,500 there, and BaO's 109 and 75.", "A doped cell is one arrangement, and not an average over them. So the arrangement, and the cell's shape, can decide the sign of a change, and of a trend with the share.", "The learned potential slightly favours polar forms. Of the first 135 cells that were searched again from another seed, two ended lower, by 1 and 4 meV per formula unit. "], "doubts": ["Some of these results are doubtful; see the notes after them."], "static_permittivity_along_a_b_c": {"r²SCAN+rVV10": [207, 207, 351], "PBEsol": [206, 206, 232], "LDA": [133, 133, 274]}, "mean_static_permittivity": {"r²SCAN+rVV10": 255, "PBEsol": 215, "LDA": 180}, "principal_static_permittivities": {"r²SCAN+rVV10": [117, 254, 394], "PBEsol": [128, 152, 365], "LDA": [99.4, 166, 276]}, "optical_permittivity_along_a_b_c": {"PBEsol on the r²SCAN+rVV10 structure": [6.79, 6.79, 8.05], "PBEsol": [6.71, 6.71, 7.92], "LDA": [6.85, 6.85, 8.1]}, "along c (the most polarisable axis in PBEsol)": {"static_permittivity's_numerical_range": {"r²SCAN+rVV10": [305, 424], "PBEsol": [212, 260], "LDA": [249, 308]}, "permittivity_between_fields_of_±1_MV_per_cm": {"r²SCAN+rVV10": 223, "PBEsol": 280, "LDA": 197}, "polarisation_gained_in_each_field_uC_per_cm2": {"r²SCAN+rVV10": [14.61, 24.75], "PBEsol": [12.83, 36.63], "LDA": [14.09, 20.55]}, "energy_stored_in_each_field_J_per_cm3": {"r²SCAN+rVV10": [6.19, 8.85], "PBEsol": [5.66, 11.4], "LDA": [6.05, 8.5]}}, "soft_mode_along_a_b_c_per_cm": {"r²SCAN+rVV10": [48, 48, 48], "PBEsol": [51, 51, 51], "LDA": [68, 68, 63]}, "its_share_of_the_ions'_permittivity": {"r²SCAN+rVV10": [0.38, 0.38, 0.32], "PBEsol": [0.49, 0.49, 0.21], "LDA": [0.25, 0.25, 0.43]}, "the_cell's_lowest_and_highest_optical_vibration_per_cm": {"PBEsol": [52, 849]}, "gap_eV": {"r²SCAN+rVV10": 2.36, "PBEsol": 2.04, "LDA": 1.98, "HSE06": 3.56, "dielectric-dependent hybrid": 3.26}, "dielectric-dependent_hybrid's_share_of_exact_exchange": 0.139, "space_group": {"r²SCAN+rVV10": "Cm, whose arrangement is itself polar", "PBEsol": "Cm, whose arrangement is itself polar", "LDA": "Cm, whose arrangement is itself polar"}, "a_b_c_A": {"r²SCAN+rVV10": [4.595, 4.595, 2.959], "PBEsol": [4.605, 4.605, 2.949], "LDA": [4.56, 4.56, 2.926]}, "angles_deg": {"r²SCAN+rVV10": [90.0, 90.0, 89.1], "PBEsol": [90.1, 90.1, 89.0], "LDA": [90.0, 90.0, 89.1]}, "volume_per_formula_unit_A3": {"r²SCAN+rVV10": 31.23, "PBEsol": 31.26, "LDA": 30.43}, "mean_polar_shift_of_Ti_along_a_b_c_A": {"r²SCAN+rVV10": [-0.022, -0.022, 0.044], "PBEsol": [-0.026, -0.026, 0.066], "LDA": [-0.021, -0.021, 0.04]}, "polarisation_of_the_ions'_shifts_by_formal_charges_uC_per_cm2": {"r²SCAN+rVV10": 9.1, "PBEsol": 13.2, "LDA": 8.3}, "what_explains_them_in_r²SCAN+rVV10": {"by_element": {"Ti": {"mean_bond_A": 1.943, "shortest_bond_A": 1.747, "coordination": 5.7, "largest_shift_A": 0.34, "mean_PBEsol_born_charge_along_a_b_c_e": [5.87, 5.87, 7.2]}, "Zn": {"mean_bond_A": 1.997, "shortest_bond_A": 1.939, "coordination": 4.9, "largest_shift_A": 0.27, "mean_PBEsol_born_charge_along_a_b_c_e": [2.52, 2.52, 2.39]}, "O": {"largest_shift_A": 0.25, "mean_PBEsol_born_charge_along_a_b_c_e": [-2.92, -2.92, -3.56]}}, "framework's_bonds": {"ideal": 93, "lost": 0, "new": 0}, "cations_on_the_sites_beside_each_anion_vacancy": ["Ti Ti Zn"], "valence_edge": {"over_the_mean_potential_at_the_oxygen_cores_eV": 122.73, "elements'_shares": {"O": 0.98}}, "conduction_edge": {"over_the_mean_potential_at_the_oxygen_cores_eV": 125.1, "elements'_shares": {"Ti": 0.95, "O": 0.05}}}, "changes": {"from": "rutile TiO₂, stress-free", "1000 over the mean static permittivity": {"r²SCAN+rVV10": 0.8, "PBEsol": 2.6, "LDA": 1.4, "methods_agree_on_the_sign": "yes"}, "the permittivity between fields of ±1 MV/cm along the most polarisable axis": {"r²SCAN+rVV10": -81.0, "PBEsol": -135.0, "LDA": -75.0, "methods_agree_on_the_sign": "yes"}, "the gap, in eV": {"r²SCAN+rVV10": 0.15, "PBEsol": 0.17, "LDA": 0.14, "HSE06": 0.16, "dielectric-dependent hybrid": 0.26, "methods_agree_on_the_sign": "yes"}}, "r²SCAN+rVV10_structure": {"cell_A": [[4.627, 4.627, 5.915], [4.632, 4.632, -5.921], [-4.557, 4.561, -5.918]], "fractional_positions": {"Ti": "0.1276 0.3654 0.0000; 0.0152 0.0104 0.0000; 0.1265 0.8739 0.4989; 0.0039 0.4914 0.5053; 0.3764 0.6190 0.5028; 0.2511 0.2437 0.5060; 0.6276 0.3728 0.5011; 0.4986 0.9967 0.4947; 0.8736 0.1218 0.4972; 0.2248 0.7285 0.0000; 0.6621 0.8793 0.0000; 0.4968 0.5058 0.0000; 0.8630 0.6045 0.0000; 0.7428 0.2418 0.0000; 0.7450 0.7497 0.4940", "Zn": "0.3871 0.1524 0.0000", "O": "0.0918 0.1015 0.4928; 0.2187 0.2766 0.6921; 0.4702 0.0231 0.7035; 0.0242 0.4724 0.3026; 0.0891 0.5936 0.0000; 0.2767 0.2206 0.3057; 0.1513 0.1544 0.0000; 0.3398 0.3767 0.0000; 0.6046 0.0918 0.0000; 0.0371 0.9739 0.8063; 0.2786 0.7380 0.8062; 0.1509 0.6528 0.5005; 0.3467 0.8466 0.5010; 0.5251 0.4727 0.8067; 0.2308 0.7802 0.1937; 0.4006 0.4028 0.4990; 0.5989 0.5943 0.5072; 0.7783 0.2210 0.8050; 0.4725 0.5441 0.1938; 0.6504 0.1533 0.4995; 0.8457 0.3476 0.4990; 0.7185 0.2793 0.1933; 0.9734 0.0259 0.1950; 0.7216 0.7750 0.6974; 0.9710 0.5263 0.6943; 0.5267 0.9687 0.3079; 0.7667 0.7266 0.2965; 0.6525 0.6585 0.0000; 0.8606 0.8439 0.0000; 0.9007 0.3963 0.0000; 0.9016 0.9018 0.5010"}}, "notes_on_the_results": {"doubts": ["In PBEsol a field of 1 MV/cm seems to switch the cell to another polarisation or form, which may even lie slightly lower, so the permittivity between the fields includes that jump, and may not be reversible.", "In r²SCAN+rVV10, PBEsol and the LDA the cell is polar, so its permittivity may be a frozen ferroelectric's, and far from that at room temperature."]}, "run_times": ["a search with the learned potential PET-MAD, 4 runs (47 atoms): 157 to 275 s each on 16 vCPUs (AMD EPYC, Intel Xeon).", "a search with the learned potential PET-MAD, 4 runs (47 atoms): 297 to 347 s each on 32 vCPUs (AMD EPYC, Intel Xeon).", "PBEsol relaxation in VASP, 11 runs (47 atoms): 159 to 744 s each on 32 vCPUs (AMD EPYC, Intel Xeon).", "PBEsol forces on displaced atoms in VASP, 20 runs (47 atoms): 1,099 to 3,463 s each on 32 vCPUs (AMD EPYC, Intel Xeon).", "r²SCAN+rVV10 relaxation in VASP, 6 runs (47 atoms): 857 to 3,480 s each on 32 vCPUs (AMD EPYC).", "PBEsol permittivity and Born charges by perturbation theory in VASP, 3 runs (47 atoms): 2,178 to 8,058 s each on 32 vCPUs (AMD EPYC, Intel Xeon).", "r²SCAN+rVV10 forces on displaced atoms in VASP, 12 runs (47 atoms): 767 to 1,824 s each on 32 vCPUs (AMD EPYC, Intel Xeon).", "r²SCAN+rVV10 forces on a crystal that slides across the grid in VASP, 2 runs (47 atoms): 2,410 to 2,649 s each on 16 vCPUs (AMD EPYC, Intel Xeon).", "r²SCAN+rVV10 relaxation under constant forces in VASP, 7 runs (47 atoms): 1,297 to 4,212 s each on 32 vCPUs (AMD EPYC).", "r²SCAN+rVV10 levels on a fine mesh in VASP (47 atoms): 1,440 s on 32 vCPUs (AMD EPYC).", "PBEsol relaxation under constant forces in VASP, 3 runs (47 atoms): 623 to 1,360 s each on 32 vCPUs (AMD EPYC, Intel Xeon).", "PBEsol levels on a fine mesh in VASP, 5 runs (47 atoms): 495 to 1,024 s each on 32 vCPUs (AMD EPYC, Intel Xeon).", "LDA relaxation in VASP, 4 runs (47 atoms): 210 to 699 s each on 32 vCPUs (AMD EPYC, Intel Xeon).", "LDA forces on displaced atoms in VASP, 7 runs (47 atoms): 235 to 1,826 s each on 32 vCPUs (AMD EPYC, Intel Xeon).", "LDA permittivity and Born charges by perturbation theory in VASP (47 atoms): 2,880 s on 32 vCPUs (AMD EPYC).", "LDA relaxation under constant forces in VASP, 3 runs (47 atoms): 779 to 1,288 s each on 32 vCPUs (AMD EPYC).", "LDA levels on a fine mesh in VASP (47 atoms): 792 s on 32 vCPUs (AMD EPYC).", "HSE06 single point in VASP, 4 runs (47 atoms): 1,457 to 1,873 s each on 32 vCPUs (AMD EPYC).", "dielectric-dependent hybrid single point in VASP (47 atoms): 1,597 s on 32 vCPUs (Intel Xeon)."]}